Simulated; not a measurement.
{"formula": "MgZn3(CO3)4", "space_group": "R-3", "property": "electronic permittivity and Born charges", "method": {"name": "HSE06 perturbation theory, with the ions held, on the structure from r²SCAN", "program": "dft", "known_error": "In our tests of HSE06 on 19 crystals without moments, the electronic permittivity was typically 2% from the measured one, and at worst 35% too low."}, "notes": ["The indices and the reflectance, at normal incidence, hold well below the gap and above the vibrations, and the polarisability is by Clausius and Mossotti's relation. A single permittivity is a mean over directions, and the single index and the reflectance follow from the mean electronic permittivity. The principal indices are listed lowest first, and the birefringence is their spread.", "Tensors have x along a and y in the plane of a and b, and a Born tensor is that of the atom at its site's listed position, with a row for each direction of the field. An element's sites are numbered in the structure's order.", "The structure's stability wasn't tested in HSE06.", "The remaining notes are on the crystal's structure and ground state.", "The gap in r²SCAN is typically 20 to 30% too narrow, by our tests."], "values": {"electronic_permittivity": 2.98, "refractive_index": 1.73, "principal_refractive_indices": [1.586, 1.792, 1.792], "birefringence": 0.206, "reflectance_below_the_gap": 0.071, "electronic_polarisability_Å3_per_formula_unit": 17.7, "electronic_permittivity_tensor": [[3.21, 0, 0], [0, 3.21, 0], [0, 0, 2.51]], "born_charges_e": [{"site": "Mg", "mean": 2.32, "tensor": [[2.32, 0.23, 0], [-0.23, 2.32, 0], [0, 0, 2.31]]}, {"site": "Zn1", "mean": 2.49, "tensor": [[2.58, 0.26, 0], [-0.26, 2.58, 0], [0, 0, 2.29]]}, {"site": "Zn2", "mean": 2.49, "tensor": [[2.58, -0.28, 0], [0.28, 2.58, 0], [0, 0, 2.31]]}, {"site": "C1", "mean": 2.39, "tensor": [[3.37, 0, 0], [0, 3.37, 0], [0, 0, 0.44]]}, {"site": "C2", "mean": 2.35, "tensor": [[3.25, 0.23, 0], [-0.23, 3.25, 0], [0, 0, 0.54]]}, {"site": "O1", "mean": -1.63, "tensor": [[-1.63, 0.61, -0.25], [0.61, -2.34, -0.14], [-0.17, -0.1, -0.91]]}, {"site": "O2", "mean": -1.58, "tensor": [[-1.52, 0.49, -0.15], [0.61, -2.28, -0.17], [-0.13, -0.1, -0.95]]}]}, "structure": {"cell": {"a": 4.647, "c": 29.899}, "sites": [["Mg", "3a", 0, 0, 0], ["Zn", "3b", 0, 0, 0.5], ["Zn", "6c", 0, 0, 0.2502], ["C", "6c", 0, 0, 0.125], ["C", "6c", 0, 0, 0.375], ["O", "18f", 0.0003, 0.2767, 0.875], ["O", "18f", 0.0041, 0.7256, 0.6251]], "relaxed_in": "r²SCAN", "starting_structure": "a guess, made by putting other elements into another crystal's structure, and relaxing or resizing it with learned potentials"}, "ground_state": {"method": "r²SCAN", "program": "dft", "energy_above_hull_meV_per_atom": 0, "magnetic_order": "none"}, "run_times": {"this_property": ["HSE06 single point (20 atoms, 16 k-points): 10 s on 16 vCPUs (AMD EPYC).", "HSE06 DFPT permittivity and Born charges with their ground state (20 atoms, 16 k-points, further k-points of its own for the field's response): 30 s on 16 vCPUs (AMD EPYC).", "Together these used 11 vCPU-minutes."]}}